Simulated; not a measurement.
{"formula": "SrBi2O6", "space_group": "P6_3/mcm", "property": "Seebeck coefficient against doping and temperature", "of": {"carriers": "electrons"}, "method": {"name": "Boltzmann equation at a constant relaxation time, on HSE06's bands with spin–orbit coupling", "program": "The DFT code and BoltzTraP2 26.3.1", "known_error": "In our only tests with gaps over 1 eV in r²SCAN, on three oxides and TiCoSb, whose gaps reach 2.2 eV, it fell short of all 14 measured coefficients, typically by a third. Our tests had bands that were fitted to HSE06's levels at fewer k-points. Our checks add no k-points between the lines that a note describes, so a value can occasionally be off by several times what they show, above all where many bands cross near an edge, as in a supercell."}, "notes": ["Each mass is that of one parabolic band with as many electrons and the same conductivity or Seebeck coefficient.", "The values without an axis are for grains of all orientations side by side.", "While one sign of carrier conducts, the coefficient depends on how the relaxation time changes with energy, and not on its length. The second set of values has scattering in proportion to the density of states, which in doped crystals missed measurements by more, nearly always falling short, and sometimes had the wrong sign.", "The highest power factor is sought among the dopings of 10¹⁷ to 10²¹ per cm³ that give the coefficient the carriers' own sign, and leave the Fermi level within 0.5 eV of the gap.", "Doping only moves the Fermi level in the static crystal's bands, which is crude at 10²¹ per cm³. Phonon drag and polarons are left out, and whether the crystal can be so doped or so heated isn't calculated.", "The remaining notes are on the crystal's structure and ground state.", "The gap in r²SCAN is typically 20 to 30% too narrow, by our tests."], "caution": "Some of these results are doubtful; see the notes after them.", "values": {"net_doping_per_cm3": [1e+18, 1e+19, 1e+20, 1e+21], "seebeck_coefficient_microvolt_per_K": {"300 K": [-389, -200, -62, null], "600 K": [-480, -285, -116, null], "900 K": [-535, -338, -158, null]}, "seebeck_coefficient_with_scattering_by_density_of_states_microvolt_per_K": {"300 K": [-342, -157, -36, null], "600 K": [-429, -236, -74, null], "900 K": [-480, -284, -107, null]}, "seebeck_coefficient_by_axis_microvolt_per_K": {"a": {"300 K": [-389, -200, -63, null], "600 K": [-481, -286, -116, null], "900 K": [-536, -339, -158, null]}, "c": {"300 K": [-388, -199, -61, null], "600 K": [-479, -284, -114, null], "900 K": [-533, -336, -155, null]}}, "conductivity_over_relaxation_time_1e18_per_ohm_m_s": {"300 K": [0.062, 0.61, 5.6, null], "600 K": [0.058, 0.58, 5.4, null], "900 K": [0.055, 0.55, 5.2, null]}, "conductivity_over_relaxation_time_by_axis_1e18_per_ohm_m_s": {"a": {"300 K": [0.064, 0.64, 5.9, null], "600 K": [0.061, 0.61, 5.7, null], "900 K": [0.058, 0.58, 5.5, null]}, "c": {"300 K": [0.056, 0.55, 5.0, null], "600 K": [0.053, 0.52, 4.8, null], "900 K": [0.049, 0.49, 4.6, null]}}, "fermi_level_above_the_conduction_band_bottom_eV": {"300 K": [-0.05, 0.02, 0.17, null], "600 K": [-0.16, -0.03, 0.15, null], "900 K": [-0.29, -0.11, 0.12, null]}, "conductivity_mass_in_electron_masses": {"300 K": [0.46, 0.46, 0.5, null], "600 K": [0.48, 0.49, 0.52, null], "900 K": [0.51, 0.51, 0.55, null]}, "seebeck_mass_in_electron_masses": {"300 K": [0.44, 0.44, 0.46, null], "600 K": [0.45, 0.45, 0.46, null], "900 K": [0.46, 0.46, 0.47, null]}, "highest_power_factor_over_relaxation_time_1e10_W_per_m_K2_s": {"300 K": 2.7, "600 K": 7.3, "900 K": 13}, "doping_at_that_power_factor_per_cm3": {"300 K": 3e+19, "600 K": 7e+19, "900 K": 1e+20}, "seebeck_coefficient_at_that_power_factor_microvolt_per_K": {"300 K": -132, "600 K": -137, "900 K": -140}, "gap_of_these_bands_eV": 2.63}, "structure": {"cell": {"a": 5.547, "c": 10.947}, "sites": [["Sr", "2a", 0, 0, 0.25], ["Bi", "4d", "1/3", "2/3", 0], ["O", "12k", 0.3694, 0, 0.1068]], "relaxed_in": "r²SCAN", "starting_structure": "a guess, made by putting other elements into another crystal's structure, and relaxing or resizing it with learned potentials"}, "ground_state": {"method": "r²SCAN", "program": "dft", "energy_above_hull_meV_per_atom": 31, "magnetic_order": "none"}, "notes_on_the_results": {"notes": ["HSE06's levels were calculated at every k-point. A rough fit to them, from r²SCAN's bands, served only to choose the first of those k-points.", "The bands have a gap of 2.63 eV, against a gap of 1.69 eV in r²SCAN with spin–orbit coupling.", "Within 0.3 eV of their bottom, the conduction bands have minima at Γ (one valley).", "The sums count the calculated bands' states within 1.2 eV of the band edges, with BoltzTraP2's limit on the Fermi function's argument (fd._FD_XMAX) set to 60. For the second set, our script finds the mean squared velocity at each energy in bins of 0.005 meV, on up to eight randomly shifted k-meshes.", "BoltzTraP2 interpolated the bands from 126 k-points that symmetry leaves distinct, and misses further points near the edges by about 2 meV. The crystal's lattice planes lie up to 10.9 Å apart, so each k-point near a band edge was put on a line of 16 across the zone, at right angles to those planes. As a check, the sums were repeated with lines of half as many, and with a Fourier series that is smoother from one line to the next, each time with other random shifts. That changes the given tables of Seebeck coefficients and conductivities by 5% or less, with a coefficient's size taken as at least 86 μV/K and at most 500.", "A null Seebeck coefficient at one doping is where the Fermi level would lie over 0.5 eV beyond the gap, which wasn't calculated.", "The remaining notes are on the crystal's structure and ground state.", "Another structure of this formula, a measured one (COD 1544910) in space group P-31m, lies 10 meV per atom below the crystal."]}, "run_times": {"this_property": ["r²SCAN+SOC single point with band energies, 3 runs (18 atoms, 48 k-points): from 15 s (bands at 6 k-points) to 78 s (bands at 80 k-points) on 16 vCPUs (Intel Xeon), summing to 2.0 min.", "Gaussian-process model of a hybrid's correction to the bands, 4 runs: 1 to 2 s each on 4 vCPUs (AMD EPYC), summing to 7 s.", "HSE06+SOC single point with band energies, 4 runs (18 atoms, 18 k-points, light settings): from 1.8 min (bands at 12 k-points) to 2.0 min (bands at 9 k-points) on 32 vCPUs (Intel Xeon), summing to 7.5 min.", "HSE06+SOC single point with band energies, 3 runs (18 atoms, 18 k-points, light settings): from 4.0 min (bands at 47 k-points) to 14 min (bands at 71 k-points) on 32 vCPUs (Intel Xeon), summing to 26 min.", "BoltzTraP2, band interpolation and Boltzmann transport, 3 runs (18 atoms, 20 bands): from 18 s to 41 s (both of those: 126 irreducible k-points) on 4 vCPUs (Intel Xeon), summing to 92 s.", "BoltzTraP2, band interpolation and search for valleys (18 atoms, 20 bands, 55 irreducible k-points): 2 s on 4 vCPUs (Intel Xeon).", "Together these used 19 vCPU-hours."]}}